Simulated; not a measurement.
{"material": "AuCu₃ on O-terminated diamond(001)", "family": "contacts to diamond", "design": {"semiconductor": "diamond", "face": "(001)", "contact": "AuCu3", "termination": "O"}, "name": "AuCu₃ on O-terminated diamond(001)", "semiconductor": "diamond", "semiconductor_face": "(001)", "contact": "AuCu3", "contact_structure": "relaxed from COD 9013496", "contact_space_group": "Pm-3m", "spin": "none, so any magnetic order is left out", "terminating_element": "O", "segregated_element": null, "method": "Periodic cells of alternating semiconductor and contact, each with two interfaces and its own orientation of the contact, which takes the strain. The learned potential PET-MAD chose each cell's endings and arrangement. Our DFT code then relaxed all but the semiconductor's middle in r²SCAN (PAW, 480 eV). A barrier joins r²SCAN's Fermi level to the bulk's HSE06 band edges through the electrostatic potential in that middle, with spin–orbit coupling in the valence edge. It and the interface energy are means of the cell's two interfaces. The interface energy is against the bulk semiconductor and the strained contact, whose strain energy is the learned potential's, at the chemical potentials given, which are in the middle of any range that is left free, and against the pure element for any added atoms. That with no reservoir has each cell at the potentials that favour it least, of those that the two crystals allow. A relaxation has settled once its forces are under 0.12 eV/Å and the next step promises under 0.03 eV, or once they are under 0.35 eV/Å and two steps have gained under 0.03 eV.", "check_against_measurements": {"summary": "This method failed its comparison with measurements on such contacts. Against published hole barriers of 38 contacts on bare or terminated diamond, it was 0.62 eV off (root mean square), and 0.31 eV too high on average. The difference between two contacts or terminations was 0.66 eV off, which ties with the 0.67 eV of predicting none. Compounds and interface energies are unchecked. That comparison came before terminated faces were made to keep their order, and a rerun of most of those cases was no better. The calculated gap is 5.30 eV, against a measured 5.47 (as quoted by Baumann and Nemanich, Journal of Applied Physics 83, 2072, 1998). So these values are this method's, and aren't known to be a real contact's.", "properties": {}}, "notes": ["the interface energy includes the added atoms' binding, against their own gas or crystal, so it can be negative", "every interface is clean and at 0 K; the search lets the outer 3 to 4 Å of each crystal mix, which for a reactive metal can take up most or all of the contact, as that may be only 11 Å thick", "the search is short and can miss the lowest arrangement, and the barriers have no image lowering or band bending", "the k-mesh is shifted to leave out the zone's centre, so states at a band's very edge aren't sampled; a negative barrier means that the Fermi level lies in the band, and its size is rough", "VASP supplied the band edges' small steps from the k-mesh to the true extrema, and the spin–orbit shift", "each face has one terminating atom for each of its outer atoms, and the search favoured arrangements that keep that layer on it under the contact"], "electron_barrier_eV": 3.08, "hole_barrier_eV": 2.22, "hse06_band_gap_eV": 5.3, "interface_energy_J_per_m2": -0.79, "interface_energy_with_no_reservoir_J_per_m2": -0.77, "values_are": "means over the cells", "cells_without_a_result": 0, "barrier_standard_error_eV": 0.62, "barrier_standard_error_is": "from these cells' scatter", "chemical_potentials_against_the_elements_eV": {"C": 0.0, "Au": -0.08, "Cu": -0.03}, "cells": [{"contact_face": "(100)", "contact_strains_percent": [1.1, 1.1], "area_angstrom2": 57.1, "formula": "C180Au12Cu42O18", "electron_barrier_eV": 2.04, "hole_barrier_eV": 3.26, "interface_energy_J_per_m2": -0.51, "k_mesh": [4, 4, 1], "largest_force_eV_per_angstrom": 0.174, "relaxation_settled": true, "thickest_mixed_layer_angstrom": 0.0, "contact_atoms": 54, "contact_atoms_over_3.6_angstrom_from_the_semiconductors": 40, "structure_from_the_learned_potential": {"lattice_angstrom": [[7.553, 0.0, 0.0], [0.0, 7.553, 0.0], [3.788, -1.463, 33.515]], "species": ["Cu", "Cu", "Au", "Au", "Au", "Au", "Cu", "Cu", "Cu", "Cu", "Cu", "Cu", "Cu", "Cu", "Cu", "Cu", "O", "O", "O", "O", "O", "O", "O", "O", "O", "C", "C", "C", "C", "C", "C", "C", "C", "C", "C", "C", "C", "C", "C", "C", "C", "C", "C", "C", "C", "C", "C", "C", "C", "C", "C", "C", "C", "C", "C", "C", "C", "C", "C", "C", "C", "C", "C", "C", "C", "C", "C", "C", "C", "C", "C", "C", "C", "C", "C", "C", "C", "C", "C", "C", "C", "C", "C", "C", "C", "C", "C", "C", "C", "C", "C", "C", "C", "C", "C", "C", "C", "C", "C", "C", "C", "C", "C", "C", "C", "C", "C", "C", "C", "C", "C", "C", "C", "C", "C", "C", "C", "C", "C", "C", "C", "C", "C", "C", "C", "C", "C", "C", "C", "C", "C", "C", "C", "C", "C", "C", "C", "C", "C", "C", "C", "C", "C", "C", "C", "C", "C", "C", "C", "C", "C", "C", "C", "C", "C", "C", "C", "C", "C", "C", "C", "C", "C", "C", "C", "C", "C", "C", "C", "C", "C", "C", "C", "C", "C", "C", "C", "C", "C", "C", "C", "C", "C", "C", "C", "C", "C", "C", "C", "C", "C", "C", "C", "C", "C", "C", "C", "C", "C", "C", "C", "C", "C", "C", "C", "O", "O", "O", "O", "O", "O", "O", "O", "O", "Cu", "Cu", "Cu", "Cu", "Cu", "Cu", "Au", "Au", "Cu", "Cu", "Au", "Au", "Cu", "Cu", "Cu", "Cu", "Cu", "Cu", "Cu", "Cu", "Cu", "Cu", "Cu", "Au", "Cu", "Au", "Cu", "Au", "Cu", "Au", "Cu", "Cu", "Cu", "Cu", "Cu", "Cu", "Cu", "Cu"], "cartesian_positions_angstrom": [[-0.007, 0.138, -11.871], [-0.007, 3.946, -11.832], [1.928, 2.074, -11.811], [5.612, 2.075, -11.813], [1.926, 5.806, -11.79], [5.616, 5.806, -11.791], [3.77, 3.942, -11.772], [3.77, 0.135, -11.723], [7.546, 2.065, -10.172], [-0.006, 5.811, -10.081], [5.818, 0.181, -10.038], [1.725, 0.18, -10.037], [3.773, 1.952, -9.968], [1.909, 3.862, -9.901], [5.638, 3.864, -9.902], [3.775, 5.876, -9.807], [2.498, 5.077, -8.412], [5.055, 5.071, -8.404], [7.544, 5.009, -8.284], [3.784, 2.543, -7.918], [1.275, 7.523, -7.911], [6.276, 7.518, -7.913], [1.256, 2.566, -7.893], [3.776, 7.524, -7.91], [6.309, 2.558, -7.897], [2.926, 5.026, -7.137], [4.624, 5.032, -7.129], [7.546, 7.552, -7.1], [7.553, 2.541, -7.074], [2.524, 2.524, -7.069], [7.551, 5.046, -7.075], [2.541, 7.535, -7.065], [5.002, 7.537, -7.064], [5.033, 2.521, -7.071], [7.552, 6.301, -6.249], [2.564, 3.779, -6.239], [0.004, 1.265, -6.232], [4.99, 3.78, -6.242], [2.523, 1.253, -6.226], [4.996, 6.283, -6.235], [2.564, 6.28, -6.235], [5.034, 1.255, -6.228], [-0.002, 3.794, -6.231], [1.274, 6.272, -5.361], [6.281, 6.279, -5.36], [6.277, 3.794, -5.358], [1.276, 3.793, -5.36], [6.293, 1.261, -5.339], [1.265, 1.255, -5.342], [3.778, 1.256, -5.332], [3.776, 3.752, -5.31], [3.78, 6.311, -5.308], [1.259, 5.029, -4.457], [1.262, 7.545, -4.46], [6.293, 2.528, -4.455], [1.264, 2.523, -4.462], [6.288, 7.546, -4.457], [6.292, 5.037, -4.457], [3.779, 5.032, -4.44], [3.776, 7.556, -4.437], [3.776, 2.506, -4.439], [0.0, 0.0, -3.561], [0.0, 2.518, -3.561], [0.0, 5.036, -3.561], [2.518, 0.0, -3.561], [2.518, 2.518, -3.561], [2.518, 5.036, -3.561], [5.036, 0.0, -3.561], [5.036, 2.518, -3.561], [5.036, 5.036, -3.561], [0.0, 1.259, -2.67], [0.0, 3.777, -2.67], [0.0, 6.294, -2.67], [2.518, 1.259, -2.67], [2.518, 3.777, -2.67], [2.518, 6.294, -2.67], [5.036, 1.259, -2.67], [5.036, 3.777, -2.67], [5.036, 6.294, -2.67], [1.259, 6.294, -1.78], [1.259, 1.259, -1.78], [1.259, 3.777, -1.78], [3.777, 6.294, -1.78], [3.777, 1.259, -1.78], [3.777, 3.777, -1.78], [6.294, 6.294, -1.78], [6.294, 1.259, -1.78], [6.294, 3.777, -1.78], [1.259, 7.553, -0.89], [1.259, 2.518, -0.89], [1.259, 5.036, -0.89], [3.777, 7.553, -0.89], [3.777, 2.518, -0.89], [3.777, 5.036, -0.89], [6.294, 7.553, -0.89], [6.294, 2.518, -0.89], [6.294, 5.036, -0.89], [2.518, 5.036, 0.0], [2.518, 0.0, 0.0], [2.518, 2.518, 0.0], [5.036, 5.036, 0.0], [5.036, 0.0, 0.0], [5.036, 2.518, 0.0], [7.553, 5.036, 0.0], [7.553, 0.0, 0.0], [7.553, 2.518, 0.0], [2.518, 6.294, 0.89], [2.518, 1.259, 0.89], [2.518, 3.777, 0.89], [5.036, 6.294, 0.89], [5.036, 1.259, 0.89], [5.036, 3.777, 0.89], [7.553, 6.294, 0.89], [7.553, 1.259, 0.89], [7.553, 3.777, 0.89], [3.777, 3.777, 1.78], [3.777, 6.294, 1.78], [3.777, 1.259, 1.78], [6.294, 3.777, 1.78], [6.294, 6.294, 1.78], [6.294, 1.259, 1.78], [1.259, 3.777, 1.78], [1.259, 6.294, 1.78], [1.259, 1.259, 1.78], [3.777, 5.036, 2.67], [3.777, 7.553, 2.67], [3.777, 2.518, 2.67], [6.294, 5.036, 2.67], [6.294, 7.553, 2.67], [6.294, 2.518, 2.67], [1.259, 5.036, 2.67], [1.259, 7.553, 2.67], [1.259, 2.518, 2.67], [5.036, 2.518, 3.561], [5.036, 5.036, 3.561], [5.036, 0.0, 3.561], [7.553, 2.518, 3.561], [7.553, 5.036, 3.561], [7.553, 0.0, 3.561], [2.518, 2.518, 3.561], [2.518, 5.036, 3.561], [2.518, 0.0, 3.561], [5.032, 6.293, 4.452], [5.032, 3.775, 4.451], [7.549, 3.774, 4.447], [2.517, 1.258, 4.451], [5.035, 1.259, 4.448], [2.523, 3.776, 4.449], [7.554, 6.295, 4.451], [2.518, 6.296, 4.447], [7.547, 1.261, 4.448], [1.258, 1.259, 5.33], [6.285, 3.777, 5.333], [1.264, 3.776, 5.326], [1.261, 6.294, 5.331], [6.295, 6.297, 5.335], [3.775, 1.253, 5.344], [3.775, 6.297, 5.344], [3.779, 3.774, 5.353], [6.287, 1.264, 5.338], [1.256, 0.0, 6.214], [6.288, 2.527, 6.225], [1.263, 2.518, 6.214], [6.293, 5.033, 6.222], [1.262, 5.031, 6.212], [6.292, 7.555, 6.224], [3.777, 5.042, 6.24], [3.77, 2.508, 6.237], [3.776, -0.001, 6.241], [0.003, 2.522, 7.091], [0.003, 7.551, 7.096], [7.557, 5.035, 7.091], [2.506, 7.549, 7.12], [5.034, 2.514, 7.128], [2.508, 5.039, 7.124], [5.042, -0.002, 7.126], [5.041, 5.045, 7.127], [2.506, 2.512, 7.126], [0.001, 1.278, 7.961], [7.555, 6.272, 7.97], [0.001, 3.778, 7.984], [2.508, 3.778, 8.011], [5.041, 3.783, 8.015], [2.496, 1.239, 8.017], [5.051, 6.312, 8.027], [2.5, 6.304, 8.022], [5.045, 1.242, 8.02], [1.25, 3.776, 8.896], [6.305, 3.774, 8.895], [6.335, 1.243, 8.886], [1.212, 1.243, 8.891], [6.339, 6.301, 8.901], [3.776, 6.297, 8.911], [1.219, 6.302, 8.898], [3.774, 1.267, 8.913], [3.769, 3.786, 8.908], [6.329, 2.496, 9.726], [3.775, 0.006, 9.73], [1.214, 2.5, 9.729], [1.218, 5.048, 9.735], [6.334, 5.045, 9.734], [3.771, 5.056, 9.771], [3.773, 2.52, 9.766], [6.7, 7.553, 9.785], [0.839, 7.544, 9.783], [-0.002, 2.497, 10.559], [2.504, 2.494, 10.574], [5.057, 2.494, 10.575], [0.002, 5.052, 10.578], [5.053, 5.066, 10.581], [2.504, 5.086, 10.584], [3.782, 7.521, 10.934], [6.255, 0.034, 11.057], [1.28, 0.028, 11.057], [5.656, 6.231, 12.441], [1.887, 6.234, 12.442], [7.549, 0.663, 12.456], [2.06, 2.451, 12.618], [5.489, 2.452, 12.618], [3.778, 0.604, 12.751], [1.893, 4.392, 14.249], [5.661, 4.391, 14.25], [7.554, 2.509, 14.295], [7.553, 6.214, 14.315], [5.734, 0.563, 14.372], [1.821, 0.562, 14.371], [3.777, 6.219, 14.35], [3.776, 2.487, 14.45], [1.869, 2.503, 16.153], [3.779, 0.565, 16.161], [1.887, 6.227, 16.165], [3.779, 4.37, 16.159], [5.685, 2.503, 16.153], [7.556, 0.584, 16.216], [5.667, 6.227, 16.165], [7.556, 4.357, 16.136], [3.78, 2.478, 17.994], [1.904, 0.588, 18.01], [3.78, 6.243, 18.028], [1.891, 4.363, 18.017], [7.556, 2.479, 18.009], [5.657, 0.588, 18.01], [7.556, 6.243, 18.015], [5.67, 4.363, 18.017], [1.889, 2.476, 19.855], [3.781, 0.585, 19.867], [1.881, 6.254, 19.867], [3.782, 4.353, 19.877], [5.669, 2.476, 19.856], [7.557, 0.574, 19.834], [5.678, 6.254, 19.867], [7.558, 4.364, 19.864]]}, "structure_relaxed_in_r2scan": {"lattice_angstrom": [[7.553, 0.0, 0.0], [0.0, 7.553, 0.0], [3.781, -1.47, 33.717]], "species": ["Cu", "Cu", "Au", "Au", "Au", "Au", "Cu", "Cu", "Cu", "Cu", "Cu", "Cu", "Cu", "Cu", "Cu", "Cu", "O", "O", "O", "O", "O", "O", "O", "O", "O", "C", "C", "C", "C", "C", "C", "C", "C", "C", "C", "C", "C", "C", "C", "C", "C", "C", "C", "C", "C", "C", "C", "C", "C", "C", "C", "C", "C", "C", "C", "C", "C", "C", "C", "C", "C", "C", "C", "C", "C", "C", "C", "C", "C", "C", "C", "C", "C", "C", "C", "C", "C", "C", "C", "C", "C", "C", "C", "C", "C", "C", "C", "C", "C", "C", "C", "C", "C", "C", "C", "C", "C", "C", "C", "C", "C", "C", "C", "C", "C", "C", "C", "C", "C", "C", "C", "C", "C", "C", "C", "C", "C", "C", "C", "C", "C", "C", "C", "C", "C", "C", "C", "C", "C", "C", "C", "C", "C", "C", "C", "C", "C", "C", "C", "C", "C", "C", "C", "C", "C", "C", "C", "C", "C", "C", "C", "C", "C", "C", "C", "C", "C", "C", "C", "C", "C", "C", "C", "C", "C", "C", "C", "C", "C", "C", "C", "C", "C", "C", "C", "C", "C", "C", "C", "C", "C", "C", "C", "C", "C", "C", "C", "C", "C", "C", "C", "C", "C", "C", "C", "C", "C", "C", "C", "C", "C", "C", "C", "C", "C", "O", "O", "O", "O", "O", "O", "O", "O", "O", "Cu", "Cu", "Cu", "Cu", "Cu", "Cu", "Au", "Au", "Cu", "Cu", "Au", "Au", "Cu", "Cu", "Cu", "Cu", "Cu", "Cu", "Cu", "Cu", "Cu", "Cu", "Cu", "Au", "Cu", "Au", "Cu", "Au", "Cu", "Au", "Cu", "Cu", "Cu", "Cu", "Cu", "Cu", "Cu", "Cu"], "cartesian_positions_angstrom": [[-0.002, 0.181, -12.003], [-0.002, 4.013, -11.908], [1.922, 2.146, -11.973], [5.626, 2.146, -11.974], [1.921, 5.851, -11.904], [5.627, 5.851, -11.905], [3.774, 4.006, -11.905], [3.774, 0.174, -11.865], [7.55, 2.09, -10.317], [-0.003, 5.884, -10.164], [5.756, 0.251, -10.235], [1.791, 0.251, -10.234], [3.774, 2.021, -10.164], [1.95, 3.931, -10.064], [5.598, 3.93, -10.065], [3.775, 5.884, -9.947], [2.496, 5.057, -8.408], [5.057, 5.056, -8.409], [7.554, 5.027, -8.307], [3.774, 2.53, -7.932], [1.269, 7.508, -7.916], [6.285, 7.514, -7.915], [1.254, 2.562, -7.9], [3.777, 7.527, -7.906], [6.297, 2.564, -7.901], [2.903, 5.028, -7.156], [4.65, 5.027, -7.157], [7.554, 7.543, -7.1], [7.552, 2.537, -7.086], [2.52, 2.527, -7.083], [7.554, 5.042, -7.101], [2.533, 7.536, -7.08], [5.02, 7.535, -7.08], [5.031, 2.527, -7.086], [7.555, 6.292, -6.248], [2.556, 3.781, -6.244], [-0.0, 1.26, -6.242], [4.996, 3.78, -6.244], [2.52, 1.256, -6.236], [4.997, 6.282, -6.241], [2.557, 6.284, -6.24], [5.032, 1.257, -6.237], [0.0, 3.788, -6.241], [1.274, 6.281, -5.356], [6.28, 6.28, -5.359], [6.28, 3.79, -5.358], [1.274, 3.792, -5.357], [6.292, 1.26, -5.343], [1.26, 1.258, -5.343], [3.775, 1.257, -5.332], [3.776, 3.753, -5.316], [3.778, 6.315, -5.314], [1.263, 5.036, -4.457], [1.262, 7.55, -4.456], [6.292, 2.522, -4.456], [1.26, 2.523, -4.457], [6.291, 7.549, -4.459], [6.291, 5.035, -4.459], [3.776, 5.034, -4.443], [3.777, 7.555, -4.437], [3.777, 2.514, -4.439], [0.0, 0.0, -3.561], [0.0, 2.518, -3.561], [0.0, 5.036, -3.561], [2.518, 0.0, -3.561], [2.518, 2.518, -3.561], [2.518, 5.036, -3.561], [5.036, 0.0, -3.561], [5.036, 2.518, -3.561], [5.036, 5.036, -3.561], [0.0, 1.259, -2.67], [0.0, 3.777, -2.67], [0.0, 6.294, -2.67], [2.518, 1.259, -2.67], [2.518, 3.777, -2.67], [2.518, 6.294, -2.67], [5.036, 1.259, -2.67], [5.036, 3.777, -2.67], [5.036, 6.294, -2.67], [1.259, 6.294, -1.78], [1.259, 1.259, -1.78], [1.259, 3.777, -1.78], [3.777, 6.294, -1.78], [3.777, 1.259, -1.78], [3.777, 3.777, -1.78], [6.294, 6.294, -1.78], [6.294, 1.259, -1.78], [6.294, 3.777, -1.78], [1.259, 7.553, -0.89], [1.259, 2.518, -0.89], [1.259, 5.036, -0.89], [3.777, 7.553, -0.89], [3.777, 2.518, -0.89], [3.777, 5.036, -0.89], [6.294, 7.553, -0.89], [6.294, 2.518, -0.89], [6.294, 5.036, -0.89], [2.518, 5.036, 0.0], [2.518, 0.0, 0.0], [2.518, 2.518, 0.0], [5.036, 5.036, 0.0], [5.036, 0.0, 0.0], [5.036, 2.518, 0.0], [7.553, 5.036, 0.0], [7.553, 0.0, 0.0], [7.553, 2.518, 0.0], [2.518, 6.294, 0.89], [2.518, 1.259, 0.89], [2.518, 3.777, 0.89], [5.036, 6.294, 0.89], [5.036, 1.259, 0.89], [5.036, 3.777, 0.89], [7.553, 6.294, 0.89], [7.553, 1.259, 0.89], [7.553, 3.777, 0.89], [3.777, 3.777, 1.78], [3.777, 6.294, 1.78], [3.777, 1.259, 1.78], [6.294, 3.777, 1.78], [6.294, 6.294, 1.78], [6.294, 1.259, 1.78], [1.259, 3.777, 1.78], [1.259, 6.294, 1.78], [1.259, 1.259, 1.78], [3.777, 5.036, 2.67], [3.777, 7.553, 2.67], [3.777, 2.518, 2.67], [6.294, 5.036, 2.67], [6.294, 7.553, 2.67], [6.294, 2.518, 2.67], [1.259, 5.036, 2.67], [1.259, 7.553, 2.67], [1.259, 2.518, 2.67], [5.036, 2.518, 3.561], [5.036, 5.036, 3.561], [5.036, 0.0, 3.561], [7.553, 2.518, 3.561], [7.553, 5.036, 3.561], [7.553, 0.0, 3.561], [2.518, 2.518, 3.561], [2.518, 5.036, 3.561], [2.518, 0.0, 3.561], [5.035, 6.295, 4.452], [5.036, 3.776, 4.45], [7.553, 3.777, 4.448], [2.518, 1.258, 4.452], [5.036, 1.258, 4.452], [2.52, 3.776, 4.45], [7.555, 6.293, 4.45], [2.518, 6.294, 4.451], [7.554, 1.259, 4.451], [1.261, 1.26, 5.341], [6.291, 3.776, 5.337], [1.264, 3.777, 5.335], [1.262, 6.294, 5.34], [6.294, 6.292, 5.338], [3.777, 1.26, 5.346], [3.775, 6.294, 5.345], [3.778, 3.777, 5.345], [6.294, 1.262, 5.34], [1.258, 0.0, 6.229], [6.295, 2.522, 6.228], [1.261, 2.522, 6.225], [6.293, 5.031, 6.225], [1.264, 5.031, 6.224], [6.297, 7.553, 6.226], [3.778, 5.037, 6.24], [3.778, 2.517, 6.241], [3.778, -0.0, 6.24], [0.003, 2.524, 7.104], [0.0, 7.552, 7.111], [7.556, 5.027, 7.1], [2.513, 7.557, 7.131], [5.04, 2.514, 7.131], [2.515, 5.039, 7.129], [5.042, 0.001, 7.131], [5.04, 5.039, 7.13], [2.515, 2.514, 7.129], [0.002, 1.283, 7.978], [7.557, 6.265, 7.977], [0.004, 3.778, 8.0], [2.517, 3.776, 8.018], [5.037, 3.776, 8.021], [2.501, 1.249, 8.033], [5.054, 6.307, 8.029], [2.504, 6.308, 8.027], [5.056, 1.246, 8.031], [1.258, 3.78, 8.908], [6.3, 3.775, 8.906], [6.338, 1.249, 8.906], [1.218, 1.251, 8.908], [6.339, 6.296, 8.908], [3.778, 6.301, 8.915], [1.221, 6.296, 8.907], [3.779, 1.258, 8.922], [3.776, 3.782, 8.925], [6.323, 2.502, 9.751], [3.777, 0.001, 9.764], [1.234, 2.506, 9.75], [1.236, 5.048, 9.764], [6.319, 5.045, 9.759], [3.779, 5.056, 9.781], [3.779, 2.509, 9.778], [6.689, 7.545, 9.807], [0.866, 7.544, 9.804], [0.002, 2.504, 10.58], [2.504, 2.48, 10.597], [5.054, 2.474, 10.598], [-0.001, 5.052, 10.594], [5.05, 5.076, 10.593], [2.508, 5.085, 10.592], [3.777, 7.528, 10.974], [6.271, 0.018, 11.058], [1.282, 0.018, 11.057], [5.742, 6.345, 12.62], [1.815, 6.346, 12.62], [7.555, 0.706, 12.59], [2.009, 2.484, 12.763], [5.548, 2.483, 12.764], [3.778, 0.648, 12.815], [1.895, 4.459, 14.353], [5.662, 4.459, 14.353], [7.555, 2.56, 14.382], [7.555, 6.294, 14.443], [5.718, 0.624, 14.499], [1.839, 0.624, 14.499], [3.778, 6.288, 14.421], [3.778, 2.534, 14.529], [1.867, 2.578, 16.257], [3.778, 0.61, 16.285], [1.897, 6.275, 16.283], [3.778, 4.423, 16.269], [5.69, 2.578, 16.257], [7.555, 0.64, 16.329], [5.66, 6.275, 16.283], [7.555, 4.41, 16.25], [3.778, 2.529, 18.067], [1.904, 0.646, 18.097], [3.778, 6.298, 18.117], [1.889, 4.423, 18.113], [7.555, 2.531, 18.093], [5.653, 0.646, 18.097], [7.555, 6.3, 18.087], [5.668, 4.423, 18.113], [1.895, 2.542, 19.917], [3.779, 0.64, 19.931], [1.87, 6.3, 19.94], [3.779, 4.389, 19.957], [5.662, 2.542, 19.918], [7.555, 0.627, 19.897], [5.687, 6.301, 19.94], [7.555, 4.413, 19.946]]}}, {"contact_face": "(110)", "contact_strains_percent": [1.1, -4.7], "area_angstrom2": 38.0, "formula": "C120Au10Cu34O12", "electron_barrier_eV": 3.03, "hole_barrier_eV": 2.26, "interface_energy_J_per_m2": -0.8, "k_mesh": [6, 4, 1], "largest_force_eV_per_angstrom": 0.304, "relaxation_settled": true, "thickest_mixed_layer_angstrom": 0.0, "contact_atoms": 44, "contact_atoms_over_3.6_angstrom_from_the_semiconductors": 36, "structure_from_the_learned_potential": {"lattice_angstrom": [[5.035, 0.0, 0.0], [0.0, 7.553, 0.0], [1.249, -1.044, 35.651]], "species": ["Cu", "Cu", "Cu", "Cu", "Cu", "Au", "Au", "Cu", "Cu", "Cu", "Cu", "Cu", "O", "O", "O", "O", "O", "O", "C", "C", "C", "C", "C", "C", "C", "C", "C", "C", "C", "C", "C", "C", "C", "C", "C", "C", "C", "C", "C", "C", "C", "C", "C", "C", "C", "C", "C", "C", "C", "C", "C", "C", "C", "C", "C", "C", "C", "C", "C", "C", "C", "C", "C", "C", "C", "C", "C", "C", "C", "C", "C", "C", "C", "C", "C", "C", "C", "C", "C", "C", "C", "C", "C", "C", "C", "C", "C", "C", "C", "C", "C", "C", "C", "C", "C", "C", "C", "C", "C", "C", "C", "C", "C", "C", "C", "C", "C", "C", "C", "C", "C", "C", "C", "C", "C", "C", "C", "C", "C", "C", "C", "C", "C", "C", "C", "C", "C", "C", "C", "C", "C", "C", "C", "C", "C", "C", "C", "C", "O", "O", "O", "O", "O", "O", "Cu", "Cu", "Cu", "Cu", "Cu", "Au", "Au", "Cu", "Cu", "Cu", "Cu", "Cu", "Cu", "Cu", "Au", "Au", "Cu", "Cu", "Cu", "Cu", "Cu", "Cu", "Au", "Au", "Cu", "Cu", "Cu", "Cu", "Cu", "Cu", "Au", "Au"], "cartesian_positions_angstrom": [[5.016, 6.799, -14.233], [5.014, 3.029, -14.226], [2.486, 3.024, -14.216], [2.478, 6.811, -14.204], [1.223, 4.906, -12.935], [3.782, 1.115, -12.919], [3.728, 4.937, -12.926], [1.253, 1.124, -12.914], [0.026, 3.025, -11.693], [2.469, 3.004, -11.678], [0.05, 6.789, -11.602], [2.487, 7.095, -11.391], [3.803, 6.249, -10.162], [1.26, 6.208, -10.148], [0.009, 3.802, -9.702], [2.522, 3.806, -9.678], [0.009, 1.228, -9.696], [2.526, 1.219, -9.684], [4.182, 6.29, -8.892], [0.865, 6.288, -8.88], [1.251, 3.785, -8.854], [3.789, 3.786, -8.859], [1.249, 1.241, -8.848], [3.797, 1.239, -8.85], [3.814, 5.04, -8.014], [3.82, 7.537, -8.011], [1.226, 7.539, -8.01], [1.22, 5.039, -8.009], [1.264, 2.513, -8.006], [3.78, 2.514, -8.008], [2.518, 5.058, -7.153], [2.523, 7.52, -7.151], [2.522, 2.512, -7.117], [5.04, 2.515, -7.111], [0.005, 0.014, -7.082], [5.034, 5.007, -7.082], [2.518, 6.289, -6.242], [2.518, 1.245, -6.238], [2.519, 3.781, -6.241], [0.001, 6.287, -6.211], [5.038, 1.259, -6.216], [5.035, 3.766, -6.212], [1.264, 6.289, -5.339], [1.261, 1.258, -5.335], [3.773, 6.288, -5.34], [1.262, 3.772, -5.338], [3.774, 3.771, -5.338], [3.776, 1.258, -5.337], [1.26, 5.031, -4.449], [3.774, 7.547, -4.451], [1.266, 2.516, -4.446], [3.77, 2.515, -4.447], [1.261, -0.005, -4.451], [3.775, 5.03, -4.449], [2.518, 0.0, -3.561], [2.518, 2.518, -3.561], [2.518, 5.036, -3.561], [0.0, 0.0, -3.561], [0.0, 2.518, -3.561], [0.0, 5.036, -3.561], [2.518, 1.259, -2.67], [2.518, 3.777, -2.67], [2.518, 6.294, -2.67], [0.0, 1.259, -2.67], [0.0, 3.777, -2.67], [5.036, 6.294, -2.67], [3.777, 6.294, -1.78], [3.777, 1.259, -1.78], [3.777, 3.777, -1.78], [1.259, 6.294, -1.78], [1.259, 1.259, -1.78], [1.259, 3.777, -1.78], [3.777, 7.553, -0.89], [3.777, 2.518, -0.89], [3.777, 5.036, -0.89], [1.259, 7.553, -0.89], [1.259, 2.518, -0.89], [1.259, 5.036, -0.89], [0.0, 5.036, 0.0], [0.0, 0.0, 0.0], [0.0, 2.518, 0.0], [2.518, 5.036, 0.0], [2.518, 0.0, 0.0], [2.518, 2.518, 0.0], [0.0, 6.294, 0.89], [0.0, 1.259, 0.89], [0.0, 3.777, 0.89], [2.518, 6.294, 0.89], [2.518, 1.259, 0.89], [2.518, 3.777, 0.89], [1.259, 3.777, 1.78], [1.259, 6.294, 1.78], [1.259, 1.259, 1.78], [3.777, 3.777, 1.78], [3.777, 6.294, 1.78], [3.777, 1.259, 1.78], [1.259, 5.036, 2.67], [1.259, 7.553, 2.67], [1.259, 2.518, 2.67], [3.777, 5.036, 2.67], [3.777, 7.553, 2.67], [3.777, 2.518, 2.67], [2.518, 2.518, 3.561], [2.518, 5.036, 3.561], [2.518, 0.0, 3.561], [5.036, 2.518, 3.561], [5.036, 5.036, 3.561], [5.036, 0.0, 3.561], [2.518, 3.775, 4.45], [2.521, 6.295, 4.449], [5.03, 1.259, 4.449], [2.521, 1.259, 4.45], [0.0, 3.778, 4.452], [5.033, 6.294, 4.45], [1.256, 1.262, 5.32], [1.26, 6.297, 5.32], [1.26, 3.772, 5.33], [3.775, 3.79, 5.348], [3.777, 6.294, 5.35], [3.777, 1.253, 5.353], [1.262, 5.019, 6.193], [1.257, 0.024, 6.192], [3.77, 2.524, 6.224], [1.261, 2.511, 6.219], [3.778, 5.062, 6.262], [3.77, 7.527, 6.259], [2.483, 5.05, 7.125], [0.033, 7.548, 7.118], [2.476, 7.546, 7.121], [2.517, 2.518, 7.116], [0.041, 5.048, 7.122], [5.033, 2.517, 7.108], [2.509, 1.249, 7.967], [0.008, 3.79, 7.952], [0.007, 1.25, 7.956], [2.499, 3.791, 7.958], [2.118, 6.302, 7.997], [0.406, 6.298, 7.997], [3.782, 1.217, 8.783], [3.776, 3.821, 8.788], [1.255, 3.797, 8.792], [1.257, 1.228, 8.8], [2.526, 6.376, 9.262], [0.022, 6.332, 9.271], [3.748, 5.446, 10.466], [1.31, 5.787, 10.71], [3.725, 2.011, 10.789], [1.282, 1.989, 10.802], [2.511, 3.896, 12.019], [4.982, 0.081, 12.034], [0.004, 3.903, 12.027], [2.478, 0.12, 12.045], [3.731, 5.762, 13.312], [3.743, 1.997, 13.33], [1.233, 1.992, 13.34], [1.235, 5.776, 13.344], [5.008, 3.877, 14.712], [5.009, 0.096, 14.712], [2.491, 3.879, 14.709], [2.494, 0.098, 14.717], [1.228, 1.988, 16.032], [1.23, 5.763, 16.039], [3.751, 1.989, 16.033], [3.751, 5.762, 16.035], [2.491, 3.875, 17.381], [2.491, 0.102, 17.38], [5.008, 3.875, 17.383], [5.008, 0.1, 17.379], [3.75, 1.987, 18.73], [3.75, 5.767, 18.727], [1.226, 1.988, 18.73], [1.227, 5.766, 18.724], [5.006, 3.881, 20.048], [5.004, 0.101, 20.049], [2.491, 3.877, 20.044], [2.488, 0.097, 20.051]]}, "structure_relaxed_in_r2scan": {"lattice_angstrom": [[5.035, 0.0, 0.0], [0.0, 7.553, 0.0], [1.248, -1.044, 35.803]], "species": ["Cu", "Cu", "Cu", "Cu", "Cu", "Au", "Au", "Cu", "Cu", "Cu", "Cu", "Cu", "O", "O", "O", "O", "O", "O", "C", "C", "C", "C", "C", "C", "C", "C", "C", "C", "C", "C", "C", "C", "C", "C", "C", "C", "C", "C", "C", "C", "C", "C", "C", "C", "C", "C", "C", "C", "C", "C", "C", "C", "C", "C", "C", "C", "C", "C", "C", "C", "C", "C", "C", "C", "C", "C", "C", "C", "C", "C", "C", "C", "C", "C", "C", "C", "C", "C", "C", "C", "C", "C", "C", "C", "C", "C", "C", "C", "C", "C", "C", "C", "C", "C", "C", "C", "C", "C", "C", "C", "C", "C", "C", "C", "C", "C", "C", "C", "C", "C", "C", "C", "C", "C", "C", "C", "C", "C", "C", "C", "C", "C", "C", "C", "C", "C", "C", "C", "C", "C", "C", "C", "C", "C", "C", "C", "C", "C", "O", "O", "O", "O", "O", "O", "Cu", "Cu", "Cu", "Cu", "Cu", "Au", "Au", "Cu", "Cu", "Cu", "Cu", "Cu", "Cu", "Cu", "Au", "Au", "Cu", "Cu", "Cu", "Cu", "Cu", "Cu", "Au", "Au", "Cu", "Cu", "Cu", "Cu", "Cu", "Cu", "Au", "Au"], "cartesian_positions_angstrom": [[5.03, 6.814, -14.278], [5.035, 3.021, -14.29], [2.495, 3.017, -14.286], [2.494, 6.816, -14.264], [1.243, 4.93, -12.991], [3.772, 1.123, -12.958], [3.757, 4.932, -13.006], [1.25, 1.121, -12.952], [0.035, 3.046, -11.78], [2.467, 3.042, -11.776], [0.016, 6.792, -11.621], [2.479, 6.887, -11.591], [3.776, 6.274, -10.152], [1.25, 6.236, -10.163], [0.001, 3.805, -9.713], [2.515, 3.82, -9.694], [0.002, 1.233, -9.696], [2.516, 1.213, -9.678], [4.179, 6.296, -8.898], [0.858, 6.293, -8.901], [1.253, 3.797, -8.868], [3.784, 3.791, -8.871], [1.252, 1.239, -8.856], [3.785, 1.236, -8.858], [3.814, 5.042, -8.022], [3.813, 7.538, -8.011], [1.226, 7.539, -8.015], [1.22, 5.047, -8.019], [1.256, 2.522, -8.022], [3.781, 2.518, -8.022], [2.519, 5.063, -7.16], [2.519, 7.536, -7.154], [2.518, 2.52, -7.133], [5.037, 2.512, -7.114], [0.002, 0.029, -7.09], [5.034, 5.005, -7.087], [2.521, 6.298, -6.25], [2.519, 1.259, -6.244], [2.52, 3.784, -6.249], [0.001, 6.296, -6.228], [5.034, 1.262, -6.211], [5.035, 3.765, -6.217], [1.261, 6.289, -5.349], [1.263, 1.257, -5.34], [3.779, 6.294, -5.347], [1.264, 3.775, -5.342], [3.773, 3.78, -5.34], [3.772, 1.263, -5.336], [1.262, 5.034, -4.451], [3.774, 7.552, -4.452], [1.266, 2.516, -4.451], [3.77, 2.522, -4.45], [1.261, -0.006, -4.454], [3.774, 5.04, -4.449], [2.518, 0.0, -3.561], [2.518, 2.518, -3.561], [2.518, 5.036, -3.561], [0.0, 0.0, -3.561], [0.0, 2.518, -3.561], [0.0, 5.036, -3.561], [2.518, 1.259, -2.67], [2.518, 3.777, -2.67], [2.518, 6.294, -2.67], [0.0, 1.259, -2.67], [0.0, 3.777, -2.67], [5.036, 6.294, -2.67], [3.777, 6.294, -1.78], [3.777, 1.259, -1.78], [3.777, 3.777, -1.78], [1.259, 6.294, -1.78], [1.259, 1.259, -1.78], [1.259, 3.777, -1.78], [3.777, 7.553, -0.89], [3.777, 2.518, -0.89], [3.777, 5.036, -0.89], [1.259, 7.553, -0.89], [1.259, 2.518, -0.89], [1.259, 5.036, -0.89], [0.0, 5.036, 0.0], [0.0, 0.0, 0.0], [0.0, 2.518, 0.0], [2.518, 5.036, 0.0], [2.518, 0.0, 0.0], [2.518, 2.518, 0.0], [0.0, 6.294, 0.89], [0.0, 1.259, 0.89], [0.0, 3.777, 0.89], [2.518, 6.294, 0.89], [2.518, 1.259, 0.89], [2.518, 3.777, 0.89], [1.259, 3.777, 1.78], [1.259, 6.294, 1.78], [1.259, 1.259, 1.78], [3.777, 3.777, 1.78], [3.777, 6.294, 1.78], [3.777, 1.259, 1.78], [1.259, 5.036, 2.67], [1.259, 7.553, 2.67], [1.259, 2.518, 2.67], [3.777, 5.036, 2.67], [3.777, 7.553, 2.67], [3.777, 2.518, 2.67], [2.518, 2.518, 3.561], [2.518, 5.036, 3.561], [2.518, 0.0, 3.561], [5.036, 2.518, 3.561], [5.036, 5.036, 3.561], [5.036, 0.0, 3.561], [2.521, 3.774, 4.45], [2.522, 6.295, 4.452], [5.032, 1.26, 4.45], [2.521, 1.26, 4.45], [-0.002, 3.775, 4.451], [5.036, 6.295, 4.452], [1.258, 1.266, 5.325], [1.261, 6.296, 5.329], [1.26, 3.771, 5.328], [3.777, 3.782, 5.355], [3.778, 6.294, 5.355], [3.776, 1.248, 5.356], [1.261, 5.013, 6.198], [1.26, 0.028, 6.198], [3.779, 2.514, 6.238], [1.262, 2.516, 6.226], [3.778, 5.06, 6.264], [3.778, 7.526, 6.27], [2.485, 5.048, 7.127], [0.038, 7.543, 7.129], [2.481, 7.54, 7.13], [2.518, 2.516, 7.13], [0.037, 5.046, 7.122], [5.04, 2.518, 7.13], [2.517, 1.239, 7.976], [0.008, 3.798, 7.97], [0.012, 1.242, 7.976], [2.514, 3.796, 7.969], [2.118, 6.295, 8.013], [0.402, 6.29, 8.006], [3.78, 1.205, 8.804], [3.777, 3.833, 8.789], [1.262, 3.803, 8.805], [1.264, 1.23, 8.822], [2.511, 6.352, 9.275], [0.0, 6.311, 9.261], [3.737, 5.692, 10.701], [1.274, 5.785, 10.73], [3.725, 1.985, 10.879], [1.294, 1.982, 10.885], [2.506, 3.904, 12.056], [5.013, 0.096, 12.11], [-0.007, 3.902, 12.063], [2.5, 0.098, 12.093], [3.749, 5.764, 13.367], [3.749, 2.009, 13.388], [1.253, 2.005, 13.394], [1.249, 5.766, 13.379], [5.018, 3.888, 14.763], [5.02, 0.094, 14.775], [2.501, 3.892, 14.76], [2.503, 0.097, 14.762], [1.245, 1.994, 16.095], [1.239, 5.767, 16.091], [3.757, 1.994, 16.095], [3.764, 5.766, 16.091], [2.5, 3.876, 17.449], [2.5, 0.108, 17.453], [5.018, 3.877, 17.45], [5.018, 0.107, 17.452], [3.754, 1.99, 18.805], [3.762, 5.77, 18.81], [1.243, 1.99, 18.806], [1.237, 5.77, 18.809], [5.015, 3.889, 20.127], [5.014, 0.096, 20.139], [2.499, 3.886, 20.141], [2.497, 0.092, 20.144]]}}, {"contact_face": "(100)", "contact_strains_percent": [-4.7, -4.7], "area_angstrom2": 25.4, "formula": "C88Au6Cu18O8", "electron_barrier_eV": 4.17, "hole_barrier_eV": 1.12, "interface_energy_J_per_m2": -1.06, "k_mesh": [6, 6, 1], "largest_force_eV_per_angstrom": 0.244, "relaxation_settled": true, "thickest_mixed_layer_angstrom": 0.0, "contact_atoms": 24, "contact_atoms_over_3.6_angstrom_from_the_semiconductors": 20, "structure_from_the_learned_potential": {"lattice_angstrom": [[5.035, 0.0, 0.0], [0.0, 5.035, 0.0], [-2.372, 1.704, 35.238]], "species": ["Cu", "Au", "Cu", "Au", "Cu", "Cu", "O", "O", "O", "O", "C", "C", "C", "C", "C", "C", "C", "C", "C", "C", "C", "C", "C", "C", "C", "C", "C", "C", "C", "C", "C", "C", "C", "C", "C", "C", "C", "C", "C", "C", "C", "C", "C", "C", "C", "C", "C", "C", "C", "C", "C", "C", "C", "C", "C", "C", "C", "C", "C", "C", "C", "C", "C", "C", "C", "C", "C", "C", "C", "C", "C", "C", "C", "C", "C", "C", "C", "C", "C", "C", "C", "C", "C", "C", "C", "C", "C", "C", "C", "C", "C", "C", "C", "C", "C", "C", "C", "C", "O", "O", "O", "O", "Cu", "Cu", "Au", "Au", "Cu", "Cu", "Cu", "Cu", "Cu", "Cu", "Cu", "Au", "Cu", "Au", "Cu", "Cu", "Cu", "Cu"], "cartesian_positions_angstrom": [[3.682, 1.34, -13.308], [1.16, 1.253, -13.256], [1.299, 3.766, -13.104], [3.818, 3.848, -13.047], [2.517, 0.246, -11.319], [5.028, 2.356, -11.234], [1.272, 1.234, -10.169], [3.77, 1.227, -10.157], [2.527, 3.778, -9.697], [5.035, 3.776, -9.664], [1.66, 1.267, -8.89], [3.388, 1.266, -8.879], [3.757, 3.779, -8.831], [1.278, 3.78, -8.848], [3.743, 2.507, -8.008], [1.302, 2.517, -8.022], [1.305, 0.01, -8.019], [3.74, 0.012, -8.003], [0.008, 2.493, -7.154], [0.01, 0.021, -7.154], [2.517, 5.01, -7.074], [2.518, 2.538, -7.084], [0.001, 3.775, -6.255], [5.038, 1.256, -6.244], [2.524, 1.258, -6.214], [2.523, 3.773, -6.196], [3.787, 3.778, -5.336], [1.259, 1.256, -5.342], [3.786, 1.261, -5.336], [1.254, 3.774, -5.34], [3.782, 0.0, -4.448], [1.254, 5.033, -4.45], [3.783, 2.522, -4.446], [1.252, 2.514, -4.449], [2.518, 2.518, -3.561], [2.518, 0.0, -3.561], [0.0, 2.518, -3.561], [0.0, 0.0, -3.561], [2.518, 3.777, -2.67], [2.518, 1.259, -2.67], [0.0, 3.777, -2.67], [0.0, 1.259, -2.67], [3.777, 1.259, -1.78], [3.777, 3.777, -1.78], [1.259, 1.259, -1.78], [1.259, 3.777, -1.78], [3.777, 2.518, -0.89], [3.777, 5.036, -0.89], [1.259, 2.518, -0.89], [1.259, 5.036, -0.89], [0.0, 0.0, 0.0], [0.0, 2.518, 0.0], [2.518, 0.0, 0.0], [2.518, 2.518, 0.0], [0.0, 1.259, 0.89], [0.0, 3.777, 0.89], [2.518, 1.259, 0.89], [2.518, 3.777, 0.89], [1.259, 3.777, 1.78], [1.259, 1.259, 1.78], [3.777, 3.777, 1.78], [3.777, 1.259, 1.78], [1.259, 0.0, 2.67], [1.259, 2.518, 2.67], [3.777, 0.0, 2.67], [3.777, 2.518, 2.67], [2.518, 2.518, 3.561], [2.518, 0.0, 3.561], [5.036, 2.518, 3.561], [5.036, 0.0, 3.561], [2.515, 1.256, 4.448], [2.522, 3.778, 4.451], [5.038, 3.775, 4.455], [5.039, 1.26, 4.457], [1.267, 1.259, 5.341], [3.774, 3.779, 5.341], [3.768, 1.266, 5.336], [1.268, 3.781, 5.341], [1.271, 2.519, 6.226], [3.767, 2.521, 6.233], [1.266, 0.002, 6.235], [3.774, 5.04, 6.23], [0.005, 2.522, 7.083], [0.001, 5.041, 7.106], [2.52, 5.041, 7.138], [2.514, 2.524, 7.149], [0.001, 1.288, 7.973], [5.037, 3.756, 7.967], [2.52, 1.241, 8.053], [2.517, 3.805, 8.052], [3.819, 1.259, 8.913], [1.217, 3.785, 8.906], [1.219, 1.262, 8.912], [3.819, 3.788, 8.908], [1.229, 2.524, 9.752], [3.802, 2.523, 9.746], [0.859, 0.005, 9.768], [4.168, 0.006, 9.777], [2.522, 2.526, 10.571], [-0.001, 2.537, 10.596], [1.261, 0.07, 11.044], [3.78, 0.063, 11.056], [2.503, 4.038, 12.141], [0.016, 4.332, 12.315], [3.808, 2.846, 14.048], [1.414, 0.614, 14.128], [1.286, 3.125, 14.189], [3.916, 0.337, 14.304], [2.621, 1.737, 16.129], [2.605, 4.234, 16.14], [0.098, 4.24, 16.146], [0.096, 1.745, 16.1], [3.866, 0.459, 18.105], [1.346, 0.49, 18.105], [1.361, 3.007, 18.102], [3.881, 2.976, 18.112], [2.596, 1.728, 20.055], [2.614, 4.287, 20.098], [0.103, 4.262, 20.075], [0.098, 1.699, 20.117]]}, "structure_relaxed_in_r2scan": {"lattice_angstrom": [[5.035, 0.0, 0.0], [0.0, 5.035, 0.0], [-2.398, 1.711, 35.219]], "species": ["Cu", "Au", "Cu", "Au", "Cu", "Cu", "O", "O", "O", "O", "C", "C", "C", "C", "C", "C", "C", "C", "C", "C", "C", "C", "C", "C", "C", "C", "C", "C", "C", "C", "C", "C", "C", "C", "C", "C", "C", "C", "C", "C", "C", "C", "C", "C", "C", "C", "C", "C", "C", "C", "C", "C", "C", "C", "C", "C", "C", "C", "C", "C", "C", "C", "C", "C", "C", "C", "C", "C", "C", "C", "C", "C", "C", "C", "C", "C", "C", "C", "C", "C", "C", "C", "C", "C", "C", "C", "C", "C", "C", "C", "C", "C", "C", "C", "C", "C", "C", "C", "O", "O", "O", "O", "Cu", "Cu", "Au", "Au", "Cu", "Cu", "Cu", "Cu", "Cu", "Cu", "Cu", "Au", "Cu", "Au", "Cu", "Cu", "Cu", "Cu"], "cartesian_positions_angstrom": [[3.705, 1.335, -13.283], [1.181, 1.245, -13.246], [1.315, 3.76, -13.1], [3.834, 3.85, -13.046], [2.517, 0.253, -11.341], [5.034, 2.337, -11.26], [1.258, 1.224, -10.159], [3.776, 1.228, -10.163], [2.513, 3.772, -9.696], [5.036, 3.781, -9.67], [1.663, 1.259, -8.883], [3.374, 1.261, -8.887], [3.761, 3.78, -8.848], [1.272, 3.781, -8.843], [3.734, 2.512, -8.019], [1.298, 2.512, -8.018], [1.296, 0.009, -8.01], [3.739, 0.008, -8.013], [-0.002, 2.497, -7.158], [-0.001, 0.025, -7.155], [2.518, 5.01, -7.079], [2.517, 2.541, -7.076], [-0.004, 3.778, -6.257], [5.035, 1.26, -6.246], [2.516, 1.256, -6.213], [2.514, 3.778, -6.196], [3.78, 3.775, -5.339], [1.253, 1.26, -5.34], [3.78, 1.256, -5.341], [1.248, 3.779, -5.338], [3.782, -0.004, -4.449], [1.254, 5.037, -4.45], [3.784, 2.516, -4.451], [1.252, 2.519, -4.451], [2.518, 2.518, -3.561], [2.518, 0.0, -3.561], [0.0, 2.518, -3.561], [0.0, 0.0, -3.561], [2.518, 3.777, -2.67], [2.518, 1.259, -2.67], [0.0, 3.777, -2.67], [0.0, 1.259, -2.67], [3.777, 1.259, -1.78], [3.777, 3.777, -1.78], [1.259, 1.259, -1.78], [1.259, 3.777, -1.78], [3.777, 2.518, -0.89], [3.777, 5.036, -0.89], [1.259, 2.518, -0.89], [1.259, 5.036, -0.89], [0.0, 0.0, 0.0], [0.0, 2.518, 0.0], [2.518, 0.0, 0.0], [2.518, 2.518, 0.0], [0.0, 1.259, 0.89], [0.0, 3.777, 0.89], [2.518, 1.259, 0.89], [2.518, 3.777, 0.89], [1.259, 3.777, 1.78], [1.259, 1.259, 1.78], [3.777, 3.777, 1.78], [3.777, 1.259, 1.78], [1.259, 0.0, 2.67], [1.259, 2.518, 2.67], [3.777, 0.0, 2.67], [3.777, 2.518, 2.67], [2.518, 2.518, 3.561], [2.518, 0.0, 3.561], [5.036, 2.518, 3.561], [5.036, 0.0, 3.561], [2.516, 1.258, 4.448], [2.516, 3.778, 4.45], [5.036, 3.776, 4.453], [5.04, 1.259, 4.454], [1.267, 1.26, 5.342], [3.77, 3.778, 5.338], [3.771, 1.255, 5.336], [1.264, 3.778, 5.344], [1.268, 2.517, 6.23], [3.768, 2.516, 6.223], [1.265, 0.003, 6.235], [3.77, 5.034, 6.234], [-0.002, 2.516, 7.085], [-0.0, 5.035, 7.108], [2.518, 5.036, 7.146], [2.52, 2.518, 7.147], [-0.001, 1.285, 7.972], [5.038, 3.748, 7.97], [2.515, 1.241, 8.055], [2.515, 3.795, 8.051], [3.813, 1.25, 8.908], [1.22, 3.779, 8.908], [1.218, 1.252, 8.912], [3.816, 3.779, 8.905], [1.243, 2.517, 9.751], [3.794, 2.515, 9.746], [0.854, -0.003, 9.765], [4.186, -0.002, 9.764], [2.521, 2.525, 10.576], [0.001, 2.531, 10.592], [1.262, 0.063, 11.042], [3.79, 0.058, 11.044], [2.509, 4.117, 12.187], [0.017, 4.319, 12.311], [3.79, 2.853, 14.049], [1.387, 0.622, 14.112], [1.268, 3.13, 14.175], [3.891, 0.348, 14.263], [2.604, 1.739, 16.11], [2.592, 4.241, 16.123], [0.081, 4.25, 16.119], [0.078, 1.747, 16.094], [3.853, 0.468, 18.093], [1.335, 0.486, 18.093], [1.348, 3.006, 18.093], [3.868, 2.986, 18.099], [2.589, 1.731, 20.044], [2.603, 4.288, 20.104], [0.093, 4.264, 20.073], [0.092, 1.704, 20.11]]}}], "run_times": ["structure search with the learned potential PET-MAD, 4 runs (120 to 252 atoms): 1,256 to 2,101 s each on 16 vCPUs (AMD EPYC).", "r²SCAN relaxation in our DFT code, 3 runs (120 to 252 atoms): 321 to 652 s each on 16 vCPUs (AMD EPYC).", "r²SCAN single point in our DFT code, 3 runs (120 to 252 atoms): 170 to 1,808 s each on 16 vCPUs (AMD EPYC, Intel Xeon)."]}